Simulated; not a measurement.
{"formula": "La8MgCo4", "space_group": "C2/m", "property": "relaxed structure and formation energy", "method": {"name": "r²SCAN", "program": "dft", "known_error": "On alloys and other crystals with few anions or none in our tests, it missed measured formation enthalpies by 0.05 eV per atom and volumes by 1.5% on average. Its competing phases and elements may have used any of our builds. Put on one zero, their energies agreed within 0.13 meV per atom in nine of ten, but about one magnetic run in fifty ended in another state."}, "notes": ["A learned potential took the relaxation's first steps, and DFT finished it. No distortion of lower symmetry was looked for, except any that an order of spins or orbitals brings, so the crystal may be unstable against one.", "The hull is built from a list of measured and predicted phases of these elements, in the same method. Most of those were relaxed by a learned potential and then loosely by DFT, which in a few left the potential's cell as it was.", "In our tests the cohesive energies of 22 transition metals missed by 0.4 eV per atom on average, and a compound carries its elements' errors in proportion.", "The states at the Fermi level are averaged over about 0.1 eV.", "A label such as La1 counts that element's sites, in the structure's order.", "The formation energy is relative to double hcp La, hcp Mg and ferromagnetic fcc Co (lower in r²SCAN than its usual form).", "Our list of phases has no other structure of this formula, so none was compared.", "r²SCAN puts the magnetic metals Cr, Fe and Co too low in energy beside many of their compounds, so one that has been made can seem unstable, most of all where that element is among its competing phases. In our tests, the formation energies of CoSb, Co₂P, Zr₂Co, HfCo₂, FeGe, FeSi and Cr₃Si lay about 0.1 to 0.2 eV per atom above measured ones, but those of Pt's alloys with Cr or Fe (CrPt₃, FePt, FePt₃ and Fe₃Pt) lay about as far below."], "structure": {"cell": {"a": 19.341, "b": 4.104, "c": 13.374, "beta": 132.91}, "sites": [["La", "4i", 0.0497, 0, 0.7364], ["La", "4i", 0.2977, 0, 0.93], ["La", "4i", 0.3525, 0, 0.6717], ["La", "4i", 0.3549, 0, 0.407], ["Mg", "2a", 0, 0, 0], ["Co", "4i", 0.1446, 0, 0.4651], ["Co", "4i", 0.337, 0, 0.1824]], "relaxed_in": "r²SCAN", "before_relaxation": {"source": "a calculated one from the Alexandria database", "space_group": "C2/m", "cell": {"a": 19.366, "b": 4.109, "c": 13.178, "beta": 131.78}, "sites": [["La", "4i", 0.0434, 0, 0.7398], ["La", "4i", 0.2957, 0, 0.9281], ["La", "4i", 0.3438, 0, 0.6711], ["La", "4i", 0.3632, 0, 0.41], ["Mg", "2a", 0, 0, 0], ["Co", "4i", 0.1455, 0, 0.4611], ["Co", "4i", 0.3377, 0, 0.1779]]}}, "values": {"formation_energy_eV_per_atom": 0.035, "energy_above_hull_meV_per_atom": 105, "cohesive_energy_eV_per_atom": 3.97, "band_gap_eV": 0.0, "states_at_fermi_level_per_eV_per_atom": 0.81, "unenhanced_sommerfeld_coefficient_mJ_per_K2_per_mol_of_atoms": 1.9, "density_g_per_cm3": 5.86, "volume_Å3_per_atom": 29.91, "magnetic_order": "none", "dimensions_of_bonding": 3, "is_polar": false, "nearest_neighbours_Å": {"La–Co": 2.64, "La–Mg": 3.82}, "neighbours": {"La1": "3 Co (2 at 2.64 and 1 at 2.76 Å), 11 La at 3.58 to 4.10 Å and 1 Mg at 4.24 Å", "La2": "3 Co (2 at 2.82 and 1 at 2.91 Å), 7 La at 3.58 to 3.98 Å and 2 Mg at 3.93 Å", "La3": "3 Co (2 at 2.78 and 1 at 2.95 Å), 9 La at 3.57 to 4.10 Å and 2 Mg at 3.82 Å", "La4": "3 Co (2 at 2.67 and 1 at 2.78 Å) and 11 La at 3.57 to 4.10 Å", "Mg": "10 La (4 at 3.82, 4 at 3.93 and 2 at 4.24 Å) and 2 Mg at 4.10 Å", "Co1 and Co2": "6 La at 2.64 to 2.95 Å [octahedron, uneven bonds, angles 82 to 102°]"}, "lowest_mixture_of_other_formulas": [{"formula": "LaCo", "space_group": "P6_3/mmc", "share_of_atoms": 0.462, "formation_energy_eV_per_atom": -0.07, "structure_is_from": "our own calculations"}, {"formula": "La4Co", "space_group": "I4_1/amd", "share_of_atoms": 0.385, "formation_energy_eV_per_atom": -0.05, "structure_is_from": "Alexandria"}, {"formula": "LaMg", "space_group": "Pm-3m", "share_of_atoms": 0.154, "formation_energy_eV_per_atom": -0.125, "structure_is_from": "the Materials Project"}], "energy_above_that_mixture_meV_per_atom": 105}, "notes_on_the_results": {"notes": ["No lower state came from starting with parallel or opposed spins."]}, "run_times": {"relaxation_and_ground_state": ["The learned potential PET-OMat, first guess at the structure, which DFT may not use (13 atoms): 12 s on 4 vCPUs (AMD EPYC).", "r²SCAN single point (13 atoms, 24 k-points, spin-polarised): 76 s on 4 vCPUs (AMD EPYC).", "r²SCAN single point, 13 runs (13 atoms): from 12 s (135 k-points, light settings) to 59 s (135 k-points, spin-polarised, light settings) on 16 vCPUs (AMD EPYC), summing to 7.3 min.", "r²SCAN relaxation (13 atoms, 96 k-points, 10 steps): 41 s on 16 vCPUs (AMD EPYC).", "r²SCAN single point with band energies (13 atoms, 135 k-points, bands at 177 k-points): 21 s on 16 vCPUs (AMD EPYC).", "Together these used 2.3 vCPU-hours."]}}